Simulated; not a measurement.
{"material": "amorphous SiO₂/largely crystalline HfO₂ with an oxide layer of 50% Ba and 50% Tl", "family": "dipole layers between amorphous silica and largely crystalline hafnia", "design": {"dopant": "Tl", "codopant": "Ba", "share": 50}, "added_cations_1e14_per_cm2": {"Ba": 3.63, "Tl": 3.63}, "method": "Learned potentials made this structure. NEP89 quenched the two films, and PET-MAD relaxed them, and then, with every mass set to 25 u, melted the middle of the stack at 5000 K, held it at 3200 K for 4.5 ps, cooled it to 1400 K in 9 ps and then to 100 K, and relaxed it. r²SCAN at 500 eV (PAW, Γ point, dipole correction) then relaxed it for up to 12 steps, towards 0.12 eV/Å. Atoms tagged 0 stayed where the potentials put them, and those tagged 2 moved as one body. The undoped stacks' and crystalline oxides' values were calculated beforehand in the DFT code, with the same PAW files. A threshold shift is the vacuum step of a blank, which is the same stack with a layer of HfO₂, less this stack's.", "check_against_measurements": "This method missed its check: for six elements, differences between mean shifts were 0.32 V off, where 0.25 was allowed and predicting no change gives 0.44. That supports a large change's direction, and not its size. The other quantities are unchecked. No measured shift was compared for Ba. No measured shift was compared for Tl.", "limits": "There is no silicon channel, gate metal or fixed charge, and the layer was put at the interface by hand. The potentials have no explicit long-range electrostatics. PET-MAD's energies favour large dipoles more than r²SCAN's do, so it probably exaggerates differences between layers. The slab's free faces can set its gap. The melt's height is fixed by an assumed volume for each oxide, which the added thickness mostly repeats.", "note": "This is one small glass. Its step scatters from glass to glass by 0.6 to 1.2 V, depending on the layer, so only the mean of many is a prediction. A state's shares are as the DFT code divides it among the atoms, and another division would give other shares.", "zero_of_the_shifts": "The blank only adds HfO₂ to HfO₂, which should shift nothing, yet its vacuum step lies 0.26 ± 0.05 V from that of the stack with no layer, for an unknown cause. So the zero of these shifts is unsure by about that much, and those from the blank were mostly more negative than the measured ones.", "threshold_shift_of_all_cells_V": {"mean": -1.198, "standard_error": 0.087, "cells": 123, "mean_from_the_stack_with_no_layer": -0.944}, "r2SCAN": {"vacuum_step_hafnia_less_silica_eV": -0.433, "slab_gap_eV": 2.996, "highest_filled_state_shares": {"O": 0.66, "Si": 0.01, "Hf": 0.03, "Tl": 0.29, "Ba": 0.01}, "lowest_empty_state_shares": {"O": 0.57, "Si": 0.36, "Hf": 0.0, "Tl": 0.06, "Ba": 0.01}, "threshold_shift_V": -1.566, "largest_force_left_eV_per_angstrom": 0.1, "dopants": {"Ba": {"effective_coordination_number": 4.98, "oxygen_bond_angstrom": 2.672, "share_of_its_oxygens_on_Si": 0.36, "share_of_its_oxygens_on_Hf": 0.64}, "Tl": {"effective_coordination_number": 3.23, "oxygen_bond_angstrom": 2.586, "share_of_its_oxygens_on_Si": 0.43, "share_of_its_oxygens_on_Hf": 0.57}}, "Si_O_Si_bridges": 45, "oxygens_on_one_Si": 5, "O_O_bonds": 0}, "HSE06_on_that_structure": {"vacuum_step_hafnia_less_silica_eV": -0.589, "slab_gap_eV": 3.746}, "structure_from_the_learned_potentials": {"cell_angstrom": [10.5, 10.5, 29.0], "elements": "O O O O Si O O Si O O O Si O O Si O O Si O O O O O O O O O O Si O Si O Si O O Si O Si O O O O Si O Si O O Si O O Si Si Si O O Si O O O O O Si Si O Si Si O Si Si Si O O O O O O O O O O O Hf Hf O Hf Hf O O O O O O O O O O O O O Hf O Hf O Hf O O O Hf O O O O Hf O O O O O Hf O Hf O Hf Hf Hf Hf Hf Hf Hf Hf O O O Hf Hf O O Hf O O O Hf O Hf O Tl Ba Ba O Tl Tl Tl O O O Ba Ba O", "tags": "10111101010011110011001101001001100010001001010101010111000000010100100111211111222121211122212122222212121112221111221211211111212212222222111211111111111111", "positions_angstrom": [[1.346, 2.067, 9.55], [8.316, 8.392, 5.225], [4.908, 4.931, 11.903], [1.842, 0.722, 11.756], [1.654, 2.247, 11.13], [8.736, 4.275, 12.414], [6.318, 6.711, 5.047], [3.251, 4.655, 12.083], [1.421, 1.264, 5.3], [6.569, 0.759, 9.985], [6.534, 1.057, 5.726], [5.37, 5.598, 5.738], [4.043, 10.328, 10.279], [4.624, 5.337, 9.388], [8.887, 9.072, 12.708], [0.379, 2.971, 11.822], [9.181, 1.003, 5.367], [1.27, 0.757, 8.598], [7.686, 9.97, 12.036], [8.541, 1.841, 11.321], [0.269, 9.429, 5.501], [5.67, 9.144, 5.533], [8.718, 7.574, 12.009], [3.005, 7.292, 8.989], [2.613, 5.385, 7.342], [6.855, 6.338, 10.61], [7.86, 4.992, 7.903], [8.038, 2.604, 7.083], [5.307, 5.991, 10.723], [3.978, 0.631, 5.501], [2.709, 4.539, 5.957], [9.28, 6.297, 9.713], [2.942, 7.311, 10.634], [3.137, 3.019, 6.254], [5.168, 0.045, 7.799], [8.206, 8.943, 8.126], [0.964, 10.006, 9.582], [0.126, 0.5, 5.884], [1.202, 4.577, 5.365], [2.591, 0.856, 7.671], [2.945, 3.185, 11.375], [9.595, 8.329, 7.547], [6.825, 8.054, 5.808], [4.527, 7.401, 11.07], [2.78, 1.459, 6.17], [2.83, 4.672, 13.586], [8.992, 4.563, 5.563], [8.229, 7.205, 10.521], [10.44, 6.802, 5.573], [6.151, 1.524, 12.55], [10.389, 5.257, 6.046], [1.15, 9.824, 11.196], [3.793, 6.082, 8.182], [10.322, 9.618, 12.07], [9.373, 3.719, 9.769], [7.225, 0.936, 11.536], [3.939, 5.173, 5.07], [8.042, 10.459, 7.56], [7.034, 8.044, 7.437], [0.086, 0.824, 7.496], [4.993, 6.322, 7.139], [9.786, 8.22, 5.932], [7.77, 4.099, 6.553], [8.061, 8.631, 9.697], [9.235, 4.966, 8.772], [5.216, 0.216, 9.372], [6.305, 4.276, 5.895], [5.329, 0.082, 6.176], [9.32, 3.27, 11.342], [7.97, 1.132, 6.448], [10.423, 5.112, 7.68], [2.09, 8.492, 11.337], [5.586, 8.39, 17.661], [5.46, 1.365, 18.229], [5.752, 7.064, 23.899], [8.725, 4.453, 15.681], [4.375, 3.608, 20.281], [6.992, 3.13, 19.321], [3.402, 4.877, 17.784], [4.688, 0.087, 20.28], [8.515, 1.812, 22.137], [1.795, 8.809, 23.526], [4.381, 0.06, 22.426], [8.556, 5.166, 18.642], [9.628, 3.562, 22.426], [7.105, 5.326, 19.986], [5.793, 5.307, 21.943], [9.709, 3.567, 20.409], [8.754, 9.014, 14.28], [7.164, 7.35, 19.772], [8.194, 7.058, 23.952], [2.942, 0.06, 23.95], [3.266, 5.311, 22.138], [1.35, 3.307, 15.543], [0.501, 7.062, 23.898], [1.837, 0.55, 19.51], [5.752, 3.56, 23.901], [0.544, 8.808, 21.94], [2.942, 3.56, 23.953], [1.794, 5.31, 23.525], [8.193, 0.059, 23.95], [7.047, 8.809, 23.527], [3.226, 2.395, 17.647], [1.795, 1.808, 23.526], [9.664, 7.075, 20.351], [0.543, 5.311, 21.939], [9.655, 0.223, 20.272], [1.648, 8.686, 19.948], [5.621, 5.366, 18.773], [3.265, 1.811, 22.137], [8.517, 8.809, 22.136], [8.514, 5.311, 22.136], [8.85, 8.818, 19.38], [1.658, 3.936, 19.641], [1.784, 6.662, 19.882], [7.15, 10.024, 19.682], [8.193, 3.562, 23.953], [5.793, 1.802, 21.944], [0.054, 5.353, 19.57], [0.542, 1.801, 21.942], [1.619, 3.741, 17.41], [8.236, 1.564, 16.403], [7.045, 1.808, 23.528], [3.542, 0.484, 18.321], [0.33, 1.844, 19.814], [8.414, 3.299, 17.202], [3.359, 5.319, 19.728], [5.049, 3.468, 18.083], [4.38, 3.561, 22.43], [6.394, 1.294, 19.996], [2.942, 7.06, 23.951], [5.793, 8.808, 21.943], [3.321, 8.921, 18.933], [9.631, 0.061, 22.424], [7.045, 5.31, 23.528], [3.265, 8.81, 22.136], [0.502, 3.562, 23.895], [4.38, 7.062, 22.427], [5.752, 0.061, 23.899], [0.501, 0.06, 23.898], [8.439, 8.826, 17.502], [5.454, 8.581, 19.581], [6.318, 3.697, 16.62], [9.631, 7.061, 22.424], [0.542, 5.399, 17.645], [3.16, 2.201, 14.744], [7.391, 6.678, 16.786], [6.542, 10.3, 16.151], [4.403, 7.004, 20.397], [4.442, 10.106, 12.729], [10.205, 10.288, 16.131], [3.262, 7.938, 16.525], [0.287, 8.825, 18.674], [3.632, 10.333, 16.519], [2.463, 5.857, 11.222], [0.252, 5.054, 14.137], [6.767, 3.642, 13.941], [10.379, 2.578, 17.986]]}, "structure_after_r2SCAN": {"cell_angstrom": [10.5, 10.5, 29.0], "elements": "O O O O Si O O Si O O O Si O O Si O O Si O O O O O O O O O O Si O Si O Si O O Si O Si O O O O Si O Si O O Si O O Si Si Si O O Si O O O O O Si Si O Si Si O Si Si Si O O O O O O O O O O O Hf Hf O Hf Hf O O O O O O O O O O O O O Hf O Hf O Hf O O O Hf O O O O Hf O O O O O Hf O Hf O Hf Hf Hf Hf Hf Hf Hf Hf O O O Hf Hf O O Hf O O O Hf O Hf O Tl Ba Ba O Tl Tl Tl O O O Ba Ba O", "tags": "10111101010011110011001101001001100010001001010101010111000000010100100111211111222121211122212122222212121112221111221211211111212212222222111211111111111111", "positions_angstrom": [[1.344, 2.076, 9.53], [8.316, 8.392, 5.225], [4.839, 4.96, 11.871], [1.769, 0.758, 11.74], [1.603, 2.284, 11.114], [8.631, 4.322, 12.232], [6.318, 6.711, 5.047], [3.166, 4.743, 12.031], [1.421, 1.264, 5.3], [6.546, 0.608, 10.042], [6.534, 1.057, 5.726], [5.37, 5.598, 5.738], [3.916, 10.448, 10.224], [4.616, 5.321, 9.366], [8.925, 8.997, 12.713], [0.31, 2.988, 11.774], [9.181, 1.003, 5.367], [1.27, 0.757, 8.598], [7.724, 9.939, 12.129], [8.511, 1.796, 11.279], [0.269, 9.429, 5.501], [5.67, 9.144, 5.533], [8.716, 7.521, 11.986], [3.046, 7.347, 8.925], [2.613, 5.385, 7.342], [6.841, 6.316, 10.577], [7.86, 4.992, 7.903], [8.038, 2.604, 7.083], [5.284, 6.0, 10.698], [3.978, 0.631, 5.501], [2.709, 4.539, 5.957], [9.291, 6.281, 9.715], [2.958, 7.366, 10.57], [3.137, 3.019, 6.254], [5.168, 0.045, 7.799], [8.206, 8.943, 8.126], [0.932, 10.009, 9.565], [0.126, 0.5, 5.884], [1.202, 4.577, 5.365], [2.591, 0.856, 7.671], [2.875, 3.247, 11.373], [9.595, 8.329, 7.547], [6.825, 8.054, 5.808], [4.537, 7.427, 11.017], [2.78, 1.459, 6.17], [2.704, 4.914, 13.504], [8.992, 4.563, 5.563], [8.215, 7.177, 10.501], [10.44, 6.802, 5.573], [6.154, 1.488, 12.58], [10.389, 5.257, 6.046], [1.143, 9.838, 11.174], [3.793, 6.082, 8.182], [10.332, 9.551, 12.047], [9.347, 3.664, 9.69], [7.222, 0.874, 11.576], [3.939, 5.173, 5.07], [8.042, 10.459, 7.56], [7.034, 8.044, 7.437], [0.086, 0.824, 7.496], [4.993, 6.322, 7.139], [9.786, 8.22, 5.932], [7.77, 4.099, 6.553], [8.061, 8.609, 9.693], [9.235, 4.966, 8.772], [5.167, 0.198, 9.383], [6.305, 4.276, 5.895], [5.329, 0.082, 6.176], [9.258, 3.242, 11.272], [7.97, 1.132, 6.448], [10.423, 5.112, 7.68], [2.119, 8.536, 11.294], [5.367, 8.935, 17.331], [5.189, 1.957, 17.877], [5.48, 7.653, 23.543], [8.514, 5.014, 15.397], [4.108, 4.156, 19.922], [6.743, 3.716, 18.944], [3.104, 5.42, 17.437], [4.414, 0.686, 19.922], [8.243, 2.402, 21.781], [1.523, 9.398, 23.169], [4.109, 0.65, 22.07], [8.279, 5.786, 18.291], [9.357, 4.152, 22.07], [6.822, 5.939, 19.634], [5.521, 5.896, 21.587], [9.42, 4.155, 20.051], [8.873, 8.81, 14.274], [6.911, 7.954, 19.467], [7.922, 7.648, 23.596], [2.67, 0.649, 23.594], [2.994, 5.9, 21.782], [0.99, 3.675, 15.262], [0.23, 7.651, 23.541], [1.569, 1.131, 19.176], [5.48, 4.149, 23.545], [0.272, 9.398, 21.584], [2.671, 4.149, 23.597], [1.522, 5.899, 23.169], [7.922, 0.649, 23.594], [6.775, 9.398, 23.171], [2.958, 2.943, 17.255], [1.523, 2.397, 23.17], [9.428, 7.681, 19.99], [0.271, 5.9, 21.583], [9.386, 0.807, 19.926], [1.383, 9.228, 19.61], [5.295, 5.942, 18.477], [2.994, 2.401, 21.781], [8.245, 9.399, 21.78], [8.242, 5.9, 21.779], [8.581, 9.433, 19.082], [1.368, 4.453, 19.282], [1.526, 7.214, 19.506], [6.874, 10.636, 19.341], [7.921, 4.151, 23.597], [5.521, 2.391, 21.588], [-0.217, 5.932, 19.22], [0.27, 2.39, 21.585], [1.336, 4.27, 17.072], [7.85, 2.251, 15.966], [6.773, 2.398, 23.172], [3.271, 1.064, 18.02], [0.088, 2.444, 19.48], [8.168, 3.884, 16.925], [3.117, 5.891, 19.376], [4.776, 4.062, 17.711], [4.108, 4.15, 22.074], [6.12, 1.907, 19.649], [2.671, 7.649, 23.595], [5.522, 9.397, 21.587], [3.061, 9.49, 18.6], [9.359, 0.65, 22.068], [6.774, 5.899, 23.172], [2.994, 9.399, 21.78], [0.23, 4.151, 23.539], [4.109, 7.651, 22.071], [5.481, 0.65, 23.543], [0.23, 0.65, 23.541], [8.185, 9.498, 17.199], [5.199, 9.16, 19.246], [6.064, 4.363, 16.304], [9.359, 7.65, 22.068], [0.262, 5.926, 17.294], [2.788, 2.463, 14.565], [7.362, 7.283, 16.283], [6.272, 10.879, 15.913], [4.132, 7.594, 20.047], [4.221, 10.379, 12.822], [10.056, 10.671, 15.998], [3.139, 8.466, 16.244], [0.038, 9.431, 18.32], [3.39, 10.869, 16.224], [2.437, 5.902, 11.072], [0.014, 5.451, 13.815], [6.675, 3.8, 13.821], [10.069, 3.103, 17.655]]}, "run_times": ["melt and quench of 2 cells with the learned potential PET-MAD, 64 runs (158 atoms): 1,939 to 5,186 s each on 4 vCPUs (AMD EPYC, Intel Xeon).", "r²SCAN relaxation, 123 runs (158 atoms): 122 to 1,612 s each on 16 vCPUs (AMD EPYC, Intel Xeon).", "HSE06 single point, 4 runs (158 atoms): 371 to 1,193 s each on 16 vCPUs (AMD EPYC, Intel Xeon)."]}